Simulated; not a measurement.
{"series": "ZrO2 with 2n Y on cation sites, n Ti on cation sites and n anion vacancies, in a cell of 32 formula units, stress-free", "what_changes": "the number n", "about": "These values are gathered from the members' own records, and the series may have further members that aren't given here. A pair of members is compared in the methods that have both. The methods disagree on it if two put it in opposite orders, each by more than any stated margin, and it's otherwise too close to tell if one is within that margin. Signs are counted likewise. A percentage is null where the mean size is within the margin. Agreement between methods doesn't show that they're right.", "quantities": [{"quantity": "the monoclinic (P2₁/c) phase's energy over the polar phase's, in meV per formula unit", "methods_and_checks": ["DFT, from structures that the learned potential PET-MAD proposed. Each semilocal functional has its own relaxations, and any other method is a single point on those of r²SCAN+rVV10. The nearest checks against measurements follow, for r²SCAN+rVV10. The tetragonal phase's energy over the monoclinic's at 0 K, against the heats of that change in hot HfO2 and ZrO2: 28% too high on 2 values (mark 30%); the change is 98% off. This missed our marks. Whether the dopants with which one lab found a high remanent polarisation (Y, La, Sr, Ba, Nd, Sm and Er) favour polar over monoclinic HfO2, at 6.25%, more than those with a low one (Al, Ga, In, Mg, Co and Ni): 42 of 42 pairs go the right way. This met our marks. The order within either group wasn't tested. Which way HfO2's phases move with more Y, Sr, Ba, Mg or Ce, against experiment: 5 of 6 go the right way. This met our marks. The wrong one is Mg's."], "members": [{"member": "n = 0 (Zr32O64)", "r²SCAN+rVV10": -34.2, "r²SCAN": -50.4, "PBEsol": -52.7, "LDA": -39.5, "HSE06": -62.7, "RPA@r²SCAN": -39.3}, {"member": "n = 1 (Zr29Y2TiO63)", "r²SCAN+rVV10": -32.0, "r²SCAN": -47.4, "PBEsol": -48.8, "LDA": -35.5, "HSE06": -60.4}, {"member": "n = 2 (Zr26Y4Ti2O62)", "note": "Its own record lists a doubt. The cell that is listed as the polar phase is strongly distorted, and lies 26% of the way to the antipolar phase.", "r²SCAN": -26.9, "PBEsol": -27.9, "HSE06": -38.8}]}, {"quantity": "the tetragonal (P4₂/nmc) phase's energy over the polar phase's, in meV per formula unit", "methods_and_checks": ["DFT, from structures that the learned potential PET-MAD proposed. Each semilocal functional has its own relaxations, and any other method is a single point on those of r²SCAN+rVV10. The nearest checks against measurements follow, for r²SCAN+rVV10. The tetragonal phase's energy over the monoclinic's at 0 K, against the heats of that change in hot HfO2 and ZrO2: 28% too high on 2 values (mark 30%); the change is 98% off. This missed our marks. Whether the dopants with which one lab found a high remanent polarisation (Y, La, Sr, Ba, Nd, Sm and Er) favour polar over monoclinic HfO2, at 6.25%, more than those with a low one (Al, Ga, In, Mg, Co and Ni): 42 of 42 pairs go the right way. This met our marks. The order within either group wasn't tested. Which way HfO2's phases move with more Y, Sr, Ba, Mg or Ce, against experiment: 5 of 6 go the right way. This met our marks. The wrong one is Mg's."], "members": [{"member": "n = 0 (Zr32O64)", "r²SCAN+rVV10": 26.8, "r²SCAN": 30.4, "PBEsol": 26.0, "LDA": 10.1, "HSE06": 31.7, "RPA@r²SCAN": 24.3}, {"member": "n = 1 (Zr29Y2TiO63)", "r²SCAN+rVV10": -15.3, "r²SCAN": -8.8, "PBEsol": -13.0, "LDA": -31.3, "HSE06": -7.5}, {"member": "n = 2 (Zr26Y4Ti2O62)", "note": "Its own record lists a doubt. The cell that is listed as the polar phase is strongly distorted, and lies 26% of the way to the antipolar phase.", "r²SCAN": -24.0, "PBEsol": -27.4, "LDA": -44.3, "HSE06": -24.9}]}, {"quantity": "the polar phase's gap, in eV", "methods_and_checks": ["DFT, from structures that the learned potential PET-MAD proposed. Each semilocal functional has its own relaxations, and any other method is a single point on those of r²SCAN+rVV10. The gap counts a defect's level. The nearest checks against measurements follow. The HSE06 gap, against a film of Hf0.5Zr0.5O2: 6% too high on 1 value (mark 10%). This met our marks."], "members": [{"member": "n = 0 (Zr32O64)", "r²SCAN+rVV10": 4.4, "r²SCAN": 4.4, "PBEsol": 3.87, "LDA": 3.9, "HSE06": 5.52, "G₀W₀@r²SCAN": 5.76}, {"member": "n = 1 (Zr29Y2TiO63)", "r²SCAN+rVV10": 3.12, "r²SCAN": 3.11, "PBEsol": 2.75, "LDA": 2.77, "HSE06": 4.38}, {"member": "n = 2 (Zr26Y4Ti2O62)", "note": "Its own record lists a doubt. The cell that is listed as the polar phase is strongly distorted, and lies 26% of the way to the antipolar phase.", "r²SCAN+rVV10": 3.39, "r²SCAN": 3.38, "PBEsol": 3.01, "LDA": 3.02, "HSE06": 4.57}], "agreement": {"margin": 0.03, "all methods": {"on_each_member's_sign": {"agree": 3, "disagree": 0}, "on_each_pair's_order": {"agree": 3, "disagree": 0}}, "r²SCAN against r²SCAN+rVV10": {"on_each_member's_sign": {"agree": 3, "disagree": 0}, "on_each_pair's_order": {"agree": 3, "disagree": 0}, "mean_difference": -0.00667, "mean_absolute_difference_as_percent_of_the_mean_size": 0.2, "mean_absolute_difference_in_changes_between_members_as_percent_of_their_mean_size": 0.8}, "PBEsol against r²SCAN+rVV10": {"on_each_member's_sign": {"agree": 3, "disagree": 0}, "on_each_pair's_order": {"agree": 3, "disagree": 0}, "mean_difference": -0.427, "mean_absolute_difference_as_percent_of_the_mean_size": 11.7, "mean_absolute_difference_in_changes_between_members_as_percent_of_their_mean_size": 12.5}, "LDA against r²SCAN+rVV10": {"on_each_member's_sign": {"agree": 3, "disagree": 0}, "on_each_pair's_order": {"agree": 3, "disagree": 0}, "mean_difference": -0.407, "mean_absolute_difference_as_percent_of_the_mean_size": 11.2, "mean_absolute_difference_in_changes_between_members_as_percent_of_their_mean_size": 11.7}, "HSE06 against r²SCAN+rVV10": {"on_each_member's_sign": {"agree": 3, "disagree": 0}, "on_each_pair's_order": {"agree": 3, "disagree": 0}, "mean_difference": 1.19, "mean_absolute_difference_as_percent_of_the_mean_size": 32.6, "mean_absolute_difference_in_changes_between_members_as_percent_of_their_mean_size": 10.9}}}, {"quantity": "the barrier to uniform reversal by the tetragonal structure, in meV per formula unit", "methods_and_checks": ["DFT, from structures that the learned potential PET-MAD proposed. Each semilocal functional has its own relaxations, and any other method is a single point on those of r²SCAN+rVV10. A barrier is its top over the starting state, so it leaves out the larger climb from any lower structure on the way. Barriers have no measured values. The nearest checks against measurements follow, for r²SCAN+rVV10. The steepest slope of a uniform reversal's energy against its polarisation, on the route where it's least, against the coercive fields along c of (111) HfO2 films with Ce, Y or Zr: 7.7 times as large on 5 values (mark 50%). This missed our marks. Films switch by nuclei and moving walls."], "members": [{"member": "n = 0 (Zr32O64)", "r²SCAN+rVV10": 42.2, "r²SCAN": 40.8, "PBEsol": 41.5, "LDA": 39.0, "HSE06": 41.1, "RPA@r²SCAN": 45.6}, {"member": "n = 1 (Zr29Y2TiO63)", "r²SCAN+rVV10": 21.0, "r²SCAN": 21.5, "PBEsol": 21.4, "LDA": 16.7, "HSE06": 22.0}, {"member": "n = 2 (Zr26Y4Ti2O62)", "note": "No value, as the reversed state relaxed to a structure nearer to the tetragonal phase."}], "agreement": {"margin": 2.0, "all methods": {"on_each_member's_sign": {"agree": 2, "disagree": 0}, "on_each_pair's_order": {"agree": 1, "disagree": 0}}, "r²SCAN against r²SCAN+rVV10": {"on_each_member's_sign": {"agree": 2, "disagree": 0}, "on_each_pair's_order": {"agree": 1, "disagree": 0}, "mean_difference": -0.45, "mean_absolute_difference_as_percent_of_the_mean_size": 3.0, "mean_absolute_difference_in_changes_between_members_as_percent_of_their_mean_size": 9.0}, "PBEsol against r²SCAN+rVV10": {"on_each_member's_sign": {"agree": 2, "disagree": 0}, "on_each_pair's_order": {"agree": 1, "disagree": 0}, "mean_difference": -0.15, "mean_absolute_difference_as_percent_of_the_mean_size": 1.7, "mean_absolute_difference_in_changes_between_members_as_percent_of_their_mean_size": 5.2}, "LDA against r²SCAN+rVV10": {"on_each_member's_sign": {"agree": 2, "disagree": 0}, "on_each_pair's_order": {"agree": 1, "disagree": 0}, "mean_difference": -3.75, "mean_absolute_difference_as_percent_of_the_mean_size": 11.9, "mean_absolute_difference_in_changes_between_members_as_percent_of_their_mean_size": 5.2}, "HSE06 against r²SCAN+rVV10": {"on_each_member's_sign": {"agree": 2, "disagree": 0}, "on_each_pair's_order": {"agree": 1, "disagree": 0}, "mean_difference": -0.05, "mean_absolute_difference_as_percent_of_the_mean_size": 3.3, "mean_absolute_difference_in_changes_between_members_as_percent_of_their_mean_size": 9.9}}}, {"quantity": "the barrier to uniform reversal across the cation planes, in meV per formula unit", "methods_and_checks": ["DFT, from structures that the learned potential PET-MAD proposed. Each semilocal functional has its own relaxations, and any other method is a single point on those of r²SCAN+rVV10. A barrier is its top over the starting state, so it leaves out the larger climb from any lower structure on the way. Barriers have no measured values. The nearest checks against measurements follow, for r²SCAN+rVV10. The steepest slope of a uniform reversal's energy against its polarisation, on the route where it's least, against the coercive fields along c of (111) HfO2 films with Ce, Y or Zr: 7.7 times as large on 5 values (mark 50%). This missed our marks. Films switch by nuclei and moving walls."], "members": [{"member": "n = 0 (Zr32O64)", "r²SCAN+rVV10": 129.1, "r²SCAN": 142.4, "PBEsol": 134.8, "LDA": 130.7, "HSE06": 163.8, "RPA@r²SCAN": 144.0}, {"member": "n = 1 (Zr29Y2TiO63)", "r²SCAN+rVV10": 122.9, "r²SCAN": 132.6, "PBEsol": 125.4, "LDA": 124.8, "HSE06": 149.8}, {"member": "n = 2 (Zr26Y4Ti2O62)", "note": "Its own record lists a doubt. The cell that is listed as the polar phase is strongly distorted, and lies 26% of the way to the antipolar phase.", "r²SCAN": 135.8, "PBEsol": 130.9, "LDA": 141.5, "HSE06": 145.1}]}, {"quantity": "the barrier on the lowest free path found, in meV per formula unit", "methods_and_checks": ["DFT, from structures that the learned potential PET-MAD proposed. Each semilocal functional has its own relaxations, and any other method is a single point on those of r²SCAN+rVV10. A barrier is its top over the starting state, so it leaves out the larger climb from any lower structure on the way. On a free path the rows of atoms needn't reverse in step, so its barrier depends on the cell's size. The main method is r²SCAN+rVV10. The other methods have only the saddle that is highest in the main one. Barriers have no measured values. The nearest checks against measurements follow, for r²SCAN+rVV10. The steepest slope of a uniform reversal's energy against its polarisation, on the route where it's least, against the coercive fields along c of (111) HfO2 films with Ce, Y or Zr: 7.7 times as large on 5 values (mark 50%). This missed our marks. Films switch by nuclei and moving walls."], "members": [{"member": "n = 0 (Zr32O64)", "note": "Its rows are in step at its top.", "r²SCAN+rVV10": 42.2, "r²SCAN": 40.8, "PBEsol": 41.6, "LDA": 38.3, "HSE06": 40.9}, {"member": "n = 1 (Zr29Y2TiO63)", "r²SCAN+rVV10": 16.4, "r²SCAN": 15.3, "PBEsol": 16.1, "LDA": 13.0, "HSE06": 14.6}, {"member": "n = 2 (Zr26Y4Ti2O62)", "note": "Not every route had a reversed state to search towards. Its own record lists a doubt. The cell that is listed as the polar phase is strongly distorted, and lies 26% of the way to the antipolar phase.", "r²SCAN": 53.4, "PBEsol": 52.0, "LDA": 56.4, "HSE06": 54.2}]}, {"quantity": "the polarisation that reverses by the tetragonal structure, in μC/cm²", "methods_and_checks": ["DFT, from structures that the learned potential PET-MAD proposed. Each semilocal functional has its own relaxations, and any other method is a single point on those of r²SCAN+rVV10. The nearest checks against measurements follow, for r²SCAN+rVV10. The polarisation by the tetragonal route, against spontaneous ones inferred from Y-doped HfO2 films: 12% off on 3 values (mark 20%). This met our marks. That polarisation, against √3 times the remanent one of (111) HfO2 films with Ce, Y or Zr: 2.1 times as large on 5 values (mark 20%); the changes are 46% off; 2 of 2 go the right way. This missed our marks. A remanent value counts only the part of a film that is polar and switches."], "members": [{"member": "n = 0 (Zr32O64)", "r²SCAN+rVV10": 53.7, "r²SCAN": 51.7, "PBEsol": 54.5, "LDA": 56.4}, {"member": "n = 1 (Zr29Y2TiO63)", "r²SCAN+rVV10": 48.0, "r²SCAN": 46.1, "PBEsol": 48.8, "LDA": 50.3}, {"member": "n = 2 (Zr26Y4Ti2O62)", "note": "No value, as the reversed state relaxed to a structure nearer to the tetragonal phase."}], "agreement": {"margin": 0.3, "all methods": {"on_each_member's_sign": {"agree": 2, "disagree": 0}, "on_each_pair's_order": {"agree": 1, "disagree": 0}}, "r²SCAN against r²SCAN+rVV10": {"on_each_member's_sign": {"agree": 2, "disagree": 0}, "on_each_pair's_order": {"agree": 1, "disagree": 0}, "mean_difference": -1.95, "mean_absolute_difference_as_percent_of_the_mean_size": 3.8, "mean_absolute_difference_in_changes_between_members_as_percent_of_their_mean_size": 1.8}, "PBEsol against r²SCAN+rVV10": {"on_each_member's_sign": {"agree": 2, "disagree": 0}, "on_each_pair's_order": {"agree": 1, "disagree": 0}, "mean_difference": 0.8, "mean_absolute_difference_as_percent_of_the_mean_size": 1.6, "mean_absolute_difference_in_changes_between_members_as_percent_of_their_mean_size": 0.0}, "LDA against r²SCAN+rVV10": {"on_each_member's_sign": {"agree": 2, "disagree": 0}, "on_each_pair's_order": {"agree": 1, "disagree": 0}, "mean_difference": 2.5, "mean_absolute_difference_as_percent_of_the_mean_size": 4.9, "mean_absolute_difference_in_changes_between_members_as_percent_of_their_mean_size": 7.0}}}, {"quantity": "the polarisation that reverses across the cation planes, in μC/cm²", "methods_and_checks": ["DFT, from structures that the learned potential PET-MAD proposed. Each semilocal functional has its own relaxations, and any other method is a single point on those of r²SCAN+rVV10. The nearest checks against measurements follow, for r²SCAN+rVV10. The polarisation by the tetragonal route, against spontaneous ones inferred from Y-doped HfO2 films: 12% off on 3 values (mark 20%). This met our marks. That polarisation, against √3 times the remanent one of (111) HfO2 films with Ce, Y or Zr: 2.1 times as large on 5 values (mark 20%); the changes are 46% off; 2 of 2 go the right way. This missed our marks. A remanent value counts only the part of a film that is polar and switches."], "members": [{"member": "n = 0 (Zr32O64)", "r²SCAN+rVV10": 66.5, "r²SCAN": 67.8, "PBEsol": 66.2, "LDA": 66.1}, {"member": "n = 1 (Zr29Y2TiO63)", "r²SCAN+rVV10": 67.1, "r²SCAN": 68.5, "PBEsol": 67.0, "LDA": 67.2}, {"member": "n = 2 (Zr26Y4Ti2O62)", "note": "Its own record lists a doubt. The cell that is listed as the polar phase is strongly distorted, and lies 26% of the way to the antipolar phase.", "r²SCAN": 70.9, "PBEsol": 70.3, "LDA": 71.9}]}]}